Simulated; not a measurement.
{"title": "A matched pair for the selective deposition of Mo: Mo(CO)₆, with no inhibitor, on TiN(100) and on SiO₂", "precursor": "Mo(CO)₆ [hexacarbonylmolybdenum]", "co-reactant": "H₂ [hydrogen]", "series": ["Selective deposition: Mo(CO)₆ [hexacarbonylmolybdenum], with no inhibitor, on two surfaces. The first is each member in turn, and the second is amorphous SiO₂ with 4.1 OH per nm²", "Selective deposition: each precursor, with no inhibitor, on two surfaces. The first is bare TiN(100), and the second is amorphous SiO₂ with 4.1 OH per nm²"], "method": "Plane-wave PAW DFT, on periodic slabs. Learned potentials quenched any glass and proposed the poses and paths, and r²SCAN+rVV10 refined the lowest, so it gives the structures, bond lengths and charges. The other functionals' energies are single points on those structures, with hybrids only where the slab has a gap. A lower pose or path may exist, and only a few sorts of first reaction were searched.", "known_errors": "Such calculations failed our test of whether they predict a measured selectivity. A kinetic rule, which we fixed beforehand, turned their energies into a call of growth on one surface, on the other, or with no selectivity. It was right for 22 of 50 published cases (44%), where always saying “no selectivity” is right for 25. Of the 25 selective cases it got 6 and had 3 backwards, and it called 9 of the other 25 selective. Where all the functionals agreed it was right for 19 of 38. On 24 further cases it got 11, as does that same guess. This tests the slabs, the energies and that rule together, and says nothing of any one energy's accuracy. The simpler comparisons of rates that are given here weren't tested themselves, and neither they nor the methods' agreement should be read as a forecast of whether or where a film grows. Each surface is one small, ideal patch, which is taken to stay as it is. A rate is that of the most reactive site that was found, however scarce, so a face with few such sites can seem as reactive as one with many. Steps, grain boundaries, dirt, later reactions, the precursor's decomposition in the gas and the growth of nuclei are left out, so a ratio of first steps' rates isn't a film's selectivity. This method's transition states missed our check against measurements: r²SCAN+rVV10 put 18 of 19, mostly of small molecules on silicon and metals, lower against the gas than experiments do, and was off by 0.38 eV on average (76% of their mean size, or 3.7 decades in a rate at 250 °C), and rev-vdW-DF2 by 0.30 eV (59%). A second check judged r²SCAN+rVV10's mean errors by pass marks that we fixed beforehand. Its measurements are mostly of small molecules, and its desorptions mostly of weakly bound ones, near 200 K. The 55 free-energy barriers to desorption from metals were 22% off, mostly too high, which passes, but is no better than guessing one value for all (rev-vdW-DF2 was 30% off, mostly too low, and misses). Without Au and Ag r²SCAN+rVV10's error is 32%, which would miss. The 31 on bare oxides and graphite were 18% off, which passes (rev-vdW-DF2 was 29% off, and misses). The 20 prefactors of desorption were 1.5 decades off, mostly too high, which only just passes, but is no better than guessing one value for all. The 16 free-energy barriers to a first reaction on metals were 26% off, mostly too low, which misses (rev-vdW-DF2 was 26% off, mostly too low, and misses). The 14 free-energy barriers to a layer's decomposition on metals were 51% off, mostly too high, which misses, and is no better than guessing one value for all (rev-vdW-DF2 was 50% off, and misses). The worst was four times too high, in a perfect layer that left its fragments no free site, and 3 more layers gave no value. The 10 chances that a precursor reacts at a collision were 4.2 decades off, too high in 8, which misses, and is no better than guessing one value for all (rev-vdW-DF2 was 4.0 decades off, too high in 8, and misses). About half of those references are our estimates from the dose that saturates a face, whereas the calculation is for its best site. The 12 chances that H₂ or CH₄ reacts at a collision with a metal were 1.6 decades off, too high in 12, which passes (rev-vdW-DF2 was 1.0 decades off, too high in 10, and passes). The 43 full layers' densities were 27% off, which misses. On metals the outcome was right for 42 of 43 molecules that react on heating, and 18 of 27 that leave whole, which misses. Another 5 of its slowest cases hadn't ended. No rate was checked for a precursor of Mo, Ru or Hf, on a native oxide, or for any precursor on a layer. The SiO₂ slab isn't in its lowest form. The values here count from the slab as it was prepared, unless they say otherwise.", "definitions": "Energies are electronic ones, in eV, with no zero-point term. A binding energy, a top and a reaction energy count from the surface and the molecule apart, and are negative where they lie lower. A reaction's top is its highest saddle, or what stands in for one, and its products may lie higher still. Its barrier is that top above the whole molecule's bound state, as it's given. No barrier was searched between that state and the gas or a path's start, so the desorption barrier is taken as the binding's size. A reaction's values are those of the site where its path was followed, and its product may lie lower at another. A table of the fastest reaction's rates takes each method's own fastest at each temperature. A star marks what is bound to the surface, and ·H a molecule or ligand that has taken up a hydrogen.", "rates": {"about": "Rates are by transition-state theory, from each named method's energies on r²SCAN+rVV10's structures, with a value for each temperature. The spread is the range of the methods' logarithms. rev-vdW-DF2 and optB88-vdW are close kin, so their agreement shows little. Gases are ideal, with their translation, rigid rotation, symmetry number and spin. Calculated vibrations are r²SCAN+rVV10's harmonic ones, of the whole molecule and of the surface's light atoms that it engages. A small imaginary one counts as real, and any under 50 cm⁻¹ is raised to that. Estimated vibrations come from a rule of ours, which turns a gas's rigid motions into soft vibrations and is fitted to calculated ones, so their prefactors are only typical ones. On 919 calculated states, most of them outside that fit, it misses the free energy's thermal part by 12% on average (about 13-fold in a rate at 280 °C), and by far more with bulky ligands, so it's shifted to match a like calculated state where there is one. Every site is taken to cover 0.2 nm², to match the calculated one, to ignore its neighbours and to trap each molecule that strikes it while it's empty. Desorption follows from that by detailed balance. “At once” marks a constant over kT/h, about 10¹³ s⁻¹, where this theory fails and no spread is given. A reaction's rate is how fast an unreacted site is converted for good, if that were its only reaction. A product can fall back until its by-product leaves, or until a further step uses it up, which is assumed to take a second. Only the time that a site spends unreacted is counted, so a rate can exceed that step's. An H atom that splits off an arriving molecule on a metal is assumed not to return. The rate includes the wait for a molecule, so it can't exceed the collisions, and methods that all reach that limit may still differ on the barrier. Tunnelling, other conformers and a weakly bound molecule's free gliding are left out, so the spread isn't the whole error. These are single steps on an ideal face, and not rates of growth.", "celsius": [150, 250, 350], "pressures_Pa": {"precursor": 10, "co-reactant": 100}}, "surfaces": {"TiN(100)": {"is": "bare TiN(100)", "work_function_eV": {"r²SCAN+rVV10": 2.79}}, "SiO₂": {"is": "amorphous SiO₂ with 4.1 OH per nm²", "note": "This is one patch of 1.5 nm² of one glass, whose sites differ from each other and from other patches'. It has strained small rings, and hollows about 5 Å deep.", "slab's_band_edges_from_the_vacuum_eV": {"r²SCAN+rVV10": {"highest_filled": -8.15, "lowest_empty": -1.93}, "HSE06-D3(BJ)": {"highest_filled": -9.09, "lowest_empty": -1.75}}}}, "precursor_on_the_clean_surfaces": {"TiN(100)": {"cell": "1.16 nm², 104 atoms before the gas, 3×3 k-points and 540 eV", "whole_molecule": {"held_by": "2 bonds between its C and the face's Ti and 4 bonds between its O and the face's Ti", "shortest_distances_Å": {"its C to the face's Ti": 2.12, "its O to the face's Ti": 2.11}, "its_most_stretched_bond": "Mo–C, by 9%", "bader_charge_of_the_bound_molecule_e": -1.31, "binding_energy_eV": {"r²SCAN+rVV10": -1.66, "rev-vdW-DF2": -1.1, "optB88-vdW": -1.33, "spread": "0.56 eV (34%)"}, "vibrations": "calculated", "desorption": {"log10_prefactor_per_second_at_250_C": 19.5, "log10_rate_constant_per_second": {"r²SCAN+rVV10": [0.3, 4.0, 6.5], "rev-vdW-DF2": [7.0, 9.4, 11.0], "optB88-vdW": [4.2, 7.2, 9.1], "spread": [6.7, 5.4, 4.5]}}}, "fastest_reaction_by_r²SCAN+rVV10_at_250_C": {"equation": "Mo(CO)₆ → Mo(CO)₅* + CO* (one of its paths)", "doubts": ["Some of these results are doubtful; see the notes after them."], "sort": "scission of its Mo–CO bond", "lengths_at_its_top_Å": {"Mo–C, parting": 2.5}, "bader_charge_of_the_gas's_atoms_at_its_end_e": -1.59, "barrier_eV": {"r²SCAN+rVV10": 0.57, "rev-vdW-DF2": 0.53, "optB88-vdW": 0.51, "spread": "0.06 eV (11%)"}, "top_eV": {"r²SCAN+rVV10": -1.09, "rev-vdW-DF2": -0.57, "optB88-vdW": -0.82, "spread": "0.52 eV (48%)"}, "reaction_energy_eV": {"r²SCAN+rVV10": -2.49, "rev-vdW-DF2": -1.81, "optB88-vdW": -2.11, "spread": "0.68 eV (27%)"}, "vibrations": "calculated", "log10_prefactor_per_second_at_250_C": 13.7, "notes_on_the_results": {"doubts": ["Its saddle is DFT's version of a proposed path's top, and wasn't joined to the reactants and the product, so a higher one may lie on the way.", "Its reaction energy is that of a lower form of the product, to which no way was calculated."]}}, "log10_rate_of_the_fastest_reaction_per_site_per_second": {"r²SCAN+rVV10": [4.2, 4.2, 3.8], "rev-vdW-DF2": [4.1, 1.4, -1.3], "optB88-vdW": [4.2, 3.9, 1.1], "spread": [0.1, 2.8, 5.1]}, "other_reactions": [{"equation": "Mo(CO)₆ → MoC₆O₆*, with new covalent bonds", "no_result": "DFT followed it, but its top, its product or its rate was unsound, so its values are left out. As calculated it wasn't clearly faster than those that are given, though it might be."}, {"equation": "Mo(CO)₆ → Mo(CO)₅* + CO* (one of its paths)", "doubts": ["Some of these results are doubtful; see the notes after them."], "r²SCAN+rVV10": {"top_eV": -0.45, "reaction_energy_eV": -2.49}, "notes_on_the_results": {"doubts": ["Its saddle is very loose, or another motion's.", "Its reaction energy is that of a lower form of the product, to which no way was calculated."]}}]}, "SiO₂": {"cell": "1.45 nm², 101 atoms before the gas, 1×1 k-points and 540 eV", "whole_molecule": {"held_by": "2 hydrogen bonds between its O and the face's H", "shortest_distances_Å": {"its O to the face's H": 1.9}, "bader_charge_of_the_bound_molecule_e": 0.0, "binding_energy_eV": {"r²SCAN+rVV10": -0.76, "rev-vdW-DF2": -0.64, "optB88-vdW": -0.95, "HSE06-D3(BJ)": -0.89, "ωB97M-V": -0.78, "spread": "0.31 eV (41%)"}, "vibrations": "calculated", "desorption": {"log10_prefactor_per_second_at_250_C": 17.6, "log10_rate_constant_per_second": {"r²SCAN+rVV10": [9.9, 11.4, 12.3], "rev-vdW-DF2": [11.3, 12.5, "at once"], "optB88-vdW": [7.5, 9.5, 10.8], "HSE06-D3(BJ)": [8.3, 10.1, 11.3], "ωB97M-V": [9.6, 11.1, 12.2], "spread": [3.8, 3.0, null]}}}, "fastest_reaction_by_r²SCAN+rVV10_at_250_C": {"equation": "Mo(CO)₆ → Mo(CO)₅* + CO", "sort": "loss of its CO to the gas", "lengths_at_its_top_Å": {"Mo–C, parting": 3.02, "Mo–O, forming": 2.88}, "barrier_eV": {"r²SCAN+rVV10": 1.13, "rev-vdW-DF2": 1.16, "optB88-vdW": 1.09, "HSE06-D3(BJ)": 1.14, "ωB97M-V": 0.99, "spread": "0.17 eV (15%)"}, "top_eV": {"r²SCAN+rVV10": 0.37, "rev-vdW-DF2": 0.52, "optB88-vdW": 0.14, "HSE06-D3(BJ)": 0.25, "ωB97M-V": 0.22, "spread": "0.38 eV (103%)"}, "reaction_energy_with_the_by_product_in_the_gas_eV": {"r²SCAN+rVV10": 0.25, "rev-vdW-DF2": 0.41, "optB88-vdW": 0.06, "HSE06-D3(BJ)": 0.16, "ωB97M-V": 0.05, "spread": "0.36 eV (144%)"}, "desorption_barrier_of_the_by_product_eV": {"r²SCAN+rVV10": 0.11, "rev-vdW-DF2": 0.09, "optB88-vdW": 0.14, "HSE06-D3(BJ)": 0.12, "ωB97M-V": 0.11, "spread": "0.05 eV (45%)"}, "vibrations": "calculated", "log10_prefactor_per_second_at_250_C": 13.3}, "log10_rate_of_the_fastest_reaction_per_site_per_second": {"r²SCAN+rVV10": [-5.7, -4.7, -4.0], "rev-vdW-DF2": [-7.4, -6.1, -5.2], "optB88-vdW": [-2.9, -2.5, -2.1], "HSE06-D3(BJ)": [-4.2, -3.5, -3.0], "ωB97M-V": [-3.8, -3.2, -2.7], "spread": [4.5, 3.6, 3.1]}}}, "co_reactant_on_the_clean_surface": {"TiN(100)": {"cell": "1.16 nm², 104 atoms before the gas, 3×3 k-points and 510 eV", "whole_molecule": {"held_by": "no bond or hydrogen bond, going by distances", "shortest_distances_Å": {"its H to the face's Ti": 2.24}, "bader_charge_of_the_bound_molecule_e": -0.02, "binding_energy_eV": {"r²SCAN+rVV10": -0.18, "rev-vdW-DF2": -0.12, "optB88-vdW": -0.13, "spread": "0.06 eV (33%)"}, "vibrations": "calculated", "desorption": {"log10_rate_constant_per_second": {"r²SCAN+rVV10": ["at once", "at once", "at once"], "rev-vdW-DF2": ["at once", "at once", "at once"], "optB88-vdW": ["at once", "at once", "at once"]}}}, "fastest_reaction_by_r²SCAN+rVV10_at_250_C": {"equation": "H₂ → H* + H*, on the face's metal atoms", "doubts": ["Some of these results are doubtful; see the notes after them."], "sort": "scission of its H–H bond on the face's metal atoms", "lengths_at_its_top_Å": {"H–H, parting": 1.4}, "bader_charge_of_the_gas's_atoms_at_its_end_e": -1.01, "barrier_eV": {"r²SCAN+rVV10": 1.18, "rev-vdW-DF2": 1.27, "optB88-vdW": 1.26, "spread": "0.09 eV (8%)"}, "top_eV": {"r²SCAN+rVV10": 1.01, "rev-vdW-DF2": 1.16, "optB88-vdW": 1.13, "spread": "0.15 eV (15%)"}, "reaction_energy_eV": {"r²SCAN+rVV10": 0.34, "rev-vdW-DF2": 0.64, "optB88-vdW": 0.52, "spread": "0.30 eV (88%)"}, "vibrations": "calculated", "log10_prefactor_per_second_at_250_C": 12.2, "notes_on_the_results": {"doubts": ["By r²SCAN+rVV10 at 250 °C its H could return within a second, so its rate holds only if that H is carried off."]}}, "log10_rate_of_the_fastest_reaction_per_site_per_second": {"r²SCAN+rVV10": [-7.3, -5.1, -3.6], "rev-vdW-DF2": [-9.1, -6.6, -4.8], "optB88-vdW": [-8.8, -6.3, -4.6], "spread": [1.8, 1.5, 1.2]}, "other_reactions": [{"equation": "H₂ → H* + H*, with one H going to the face's N", "r²SCAN+rVV10": {"top_eV": 0.68, "reaction_energy_eV": 0.59}, "notes_on_the_results": {"doubts": ["At 250 °C its product mostly falls back."]}}]}}, "co_reactant_on_what_the_precursor_leaves_at_250_C": {"SiO₂": {"the_fragment": "It's the product of Mo(CO)₆ → Mo(CO)₅* + CO. The fragment is taken as given. By r²SCAN+rVV10 at 250 °C and 10 Pa it forms at 10^-4.7 s⁻¹ for each site. An atom that is called the face's may be the fragment's.", "cell": "1.45 nm², 112 atoms before the gas, 1×1 k-points and 540 eV", "doubts": ["Some of these results are doubtful; see the notes after them."], "whole_molecule": {"held_by": "no bond or hydrogen bond, going by distances", "shortest_distances_Å": {"its H to the face's Si": 3.43}, "bader_charge_of_the_bound_molecule_e": 0.0, "binding_energy_eV": {"r²SCAN+rVV10": -0.07, "rev-vdW-DF2": -0.12, "optB88-vdW": -0.1, "HSE06-D3(BJ)": -0.1, "ωB97M-V": -0.05, "spread": "0.07 eV"}, "vibrations": "calculated", "desorption": {"log10_prefactor_per_second_at_250_C": 11.3, "log10_rate_constant_per_second": {"r²SCAN+rVV10": [11.5, 11.5, 11.5], "rev-vdW-DF2": [10.9, 11.0, 11.0], "optB88-vdW": [11.2, 11.2, 11.2], "HSE06-D3(BJ)": [11.1, 11.2, 11.2], "ωB97M-V": [11.7, 11.7, 11.6], "spread": [0.8, 0.7, 0.6]}}}, "fastest_reaction_by_r²SCAN+rVV10_at_250_C": {"equation": "Mo(CO)₅* + H₂ → Mo(CO)₅(H₂), which leaves the face", "sort": "displacement of the whole fragment from the face", "lengths_at_its_top_Å": {"Mo–O, parting": 3.05, "Mo–H, forming": 2.65}, "barrier_eV": {"r²SCAN+rVV10": 0.42, "rev-vdW-DF2": 0.44, "optB88-vdW": 0.45, "HSE06-D3(BJ)": 0.39, "ωB97M-V": 0.41, "spread": "0.06 eV (14%)"}, "top_eV": {"r²SCAN+rVV10": 0.35, "rev-vdW-DF2": 0.31, "optB88-vdW": 0.36, "HSE06-D3(BJ)": 0.29, "ωB97M-V": 0.36, "spread": "0.07 eV (20%)"}, "reaction_energy_with_the_by_product_in_the_gas_eV": {"r²SCAN+rVV10": 0.83, "rev-vdW-DF2": 0.69, "optB88-vdW": 1.06, "HSE06-D3(BJ)": 0.88, "ωB97M-V": 0.79, "spread": "0.37 eV (45%)"}, "desorption_barrier_of_the_by_product_eV": {"r²SCAN+rVV10": 0.82, "rev-vdW-DF2": 0.72, "optB88-vdW": 0.97, "HSE06-D3(BJ)": 0.97, "ωB97M-V": 0.81, "spread": "0.25 eV (30%)"}, "vibrations": "calculated", "log10_prefactor_per_second_at_250_C": 10.7}, "log10_rate_of_the_fastest_reaction_per_site_per_second": {"r²SCAN+rVV10": [0.0, 1.2, 1.9], "rev-vdW-DF2": [0.7, 1.6, 2.2], "optB88-vdW": [-2.5, -0.1, 1.4], "HSE06-D3(BJ)": [-0.3, 1.5, 2.3], "ωB97M-V": [0.1, 1.2, 1.9], "spread": [3.2, 1.7, 0.9]}, "other_reactions": [{"equation": "Mo(CO)₅* + H₂ → Mo(CO)₄(H₂)* + CO", "doubts": ["Some of these results are doubtful; see the notes after them."], "r²SCAN+rVV10": {"top_eV": 1.08, "reaction_energy_with_the_by_product_in_the_gas_eV": 0.98}, "notes_on_the_results": {"doubts": ["Its saddle is DFT's version of a proposed path's top, and wasn't joined to the reactants and the product, so a higher one may lie on the way."]}}], "notes_on_the_results": {"doubts": ["D3's coefficients for Mo switch near these structures, by a step of about 0.08 eV for each such atom, so HSE06-D3(BJ)'s values are less sure."]}}}, "comparison": {"about": "These are calculated steps on ideal slabs, and no forecast of whether or where a film grows, even where the methods agree. A rule that we built on such steps called 22 of 50 published cases of selective deposition rightly (44%), where always saying “no selectivity” gets 25. What follows comes from the same states as the rates above. The precursor's uptake is how often an empty site gains it for at least a second. Where the bound molecule stays that long, every collision is assumed to count, less any that a calculated saddle before that state turns back. Otherwise it's the collisions times the chance of its likeliest reaction that leaves its central atom there. It has a range where a product can fall back or carry that atom off, or where the whole molecule, if it ignored its neighbours, would fill most sites but leaves within a second, as the further step that uses that state up takes a second or no time. Where r²SCAN+rVV10 has a by-product leave within that second, its calculated exit is the further step, and gives no range.", "log10_of_the_precursor's_uptake_on_TiN(100)_over_that_on_SiO₂": {"r²SCAN+rVV10": [9.9, 8.8, 7.8], "rev-vdW-DF2": [11.5, "7.5 to 9.5", "3.9 to 7.8"], "optB88-vdW": [7.1, 6.4, "3.2 to 6.1"], "spread": [4.4, 3.1, 4.6]}, "at_250_C": "By r²SCAN+rVV10, on TiN(100) the precursor is taken up by reacting (Mo(CO)₆ → Mo(CO)₅* + CO* (one of its paths)), at about 10^4 s⁻¹. On TiN(100) part of that reaction's way has no calculated top, so the rate may be too high. On SiO₂ the precursor is taken up by reacting (Mo(CO)₆ → Mo(CO)₅* + CO), at about 10^-5 s⁻¹. Its calculated uptake is at least tenfold faster on TiN(100) by all 3 methods."}, "run_times": {"about": "Measured hours of all the calculations that this pair draws on, most of which other records share. A card is a GPU.", "programs": ["dft", "dft", "PET-MAD-S 1.6.0", "simple-dftd3 1.7"], "r²SCAN+rVV10": {"core_hours": 1093.91}, "rev-vdW-DF2": {"core_hours": 49.29}, "optB88-vdW": {"core_hours": 55.34}, "HSE06-D3(BJ)": {"core_hours": 7.72, "card_hours": 0.04}, "ωB97M-V": {"core_hours": 40.62, "card_hours": 0.08}, "searches, and other runs": {"core_hours": 167.37, "card_hours": 0.1}}}